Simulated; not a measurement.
{"film": "amorphous In–Ga–Zn oxide (In:Ga:Zn = 3:1:1)", "defect": "one added H", "method": "Plane-wave PAW DFT in VASP 6.6.1, with the potentials In_d, Ga_d_GW, Zn, O and H, at 450 eV, in a periodic amorphous cell of about 72 metal atoms, made self-consistent at the one k-point (¼, ¼, ¼). Each run begins with a rough one in PBEsol, which in a charged cell gives a BRMIX warning, as it starts from neutral atoms. Every run is a single point at a structure that r²SCAN relaxed in our DFT code, in a cell that a learned potential had quenched. A defect's structure is a minimum from a search about one site. It needn't be the lowest there, nor its charge the stable one. The cell has one defect for about 100 O, and a uniform background cancels any charge. Its O are matched to the perfect film's by the least movement, which also names any vacant site, and a distance from the defect is from the nearest of that site and its H. The O K edge is the absorption of X-rays by one O's 1s electron, in the dipole approximation, as the mean of three polarisations. The cell is made self-consistent, without spin, with a whole 1s electron or half of one taken from that O and from the cell, in the meta-GGA r²SCAN or LAK. With that density held, the empty levels are found at four special k-points. A line's energy is its level, plus the cost in total energy of the whole hole in the same functional, plus one constant for each method, which puts crystalline ZnO's highest peak at 537.6 eV, the median of seven published spectra, which span 1.1 eV. Lines are Gaussians, 1 eV wide at half height, and there are no vibrations or excitations of a second electron. Everything is for 528 to 548 eV. The edge is where the cross-section first reaches 0.25 Mb, the mean energy is weighted by it, and a peak is a maximum that stands out by 3% of the highest. An initial-state shift is the depth of r²SCAN's 1s level with no hole, less the mean in the perfect cell. For that, the levels of the half of the atoms that lie furthest from the defect are aligned with the perfect cell's. The O is the hydroxyl's, or at a vacancy the one within 4 Å whose level the vacancy changes most, up or down. It's compared with the O at the same site of the perfect film. A film's spectrum would be the mean over all its O. The initial-state shifts aren't corrected for the charged defect's periodic images or background. In, Ga and Zn count as bonded to O within 2.65, 2.35 and 2.5 Å, and to H within 2.45, 2.2 and 2.25, and H to O within 1.3.", "film's_making": "The film is modelled by 8 cubic, periodic and stoichiometric cells of 168 atoms, with no surface and no hydrogen of their own. A learned potential cooled each from a melt, at 10 K/ps from 1,900 to 700 K, at no pressure. r²SCAN relaxed the cells to zero pressure, though a cube keeps a shear stress of about 1 GPa, and aged them: it put a vacancy (neutral, and +2) or a proton at each O, or a hydride beside each metal atom, relaxed, undid that and relaxed again, and kept any form that was over 0.04 eV lower with no O–O or metal–metal bond. A wider search can still find lower ones. A sputtered or ALD film isn't made so, and its structure may differ.", "known_errors": "At three sites in r²SCAN with a whole hole, a 3×3×3 mesh in place of the four k-points changed the cross-section by 1% on average, and moved the edge and peaks by at most 0.1 eV, though a faint peak can come or go. No larger cell was tried, and no second code has repeated a spectrum.", "lab_check": "Six measured peaks of crystalline β-Ga₂O₃, In₂O₃ and Mg(OH)₂ were compared with our nearest ones. On the scale that we had fixed beforehand, from the highest peaks of ZnO and MgO, r²SCAN's with a whole hole were 1.0 eV off on average, or 30% of the peaks' spacing, which misses our bar of 15%. That matched different peaks of MgO, so after seeing the spectra we set the scale here on ZnO alone. On it the miss is 0.5 eV (15%) with a whole hole in either functional, which is no fresh test. Half a hole does as well on the oxides, but gives no separate first peak in the hydroxide. The heights weren't checked, and we found no measured spectrum of a film like these or of a defect.", "series": "O K edges: added H atoms in amorphous In–Ga–Zn oxide (In:Ga:Zn = 3:1:1)", "cell": {"name": "cell 1, site 124", "atoms_with_no_defect": "In42 Ga14 Zn14 O98", "side_Å": 13.01, "film's_density_g/cm³": 6.27}, "charge": "+1", "hydrogen_is": "a hydroxyl", "atoms_within_4_Å_of_the_defect_or_described_below,_by_their_numbers_in_this_cell,_xyz_in_Å": "H 168: 0.00 0.00 0.00; O 142: -0.49 0.39 0.75; O 124: 0.74 -1.58 -1.11; O 105: 2.35 -0.25 0.82; In 31: 1.27 0.93 2.10; In 22: -2.53 -0.57 0.84; Zn 65: -1.40 2.26 1.09; In 21: -1.02 -1.54 -2.23; O 113: -2.67 -0.31 -1.51; In 7: 2.04 -2.27 0.59; In 24: 3.13 1.04 -0.57; O 157: 0.92 -2.35 2.47; O 88: -0.14 2.49 2.60; O 87: -3.13 1.47 1.03; O 111: 2.14 2.71 -1.14; O 119: -2.13 -2.61 1.42; O 159: -0.95 0.06 -3.64; In 25: 2.18 -1.92 -2.59; O 100: 2.71 2.41 1.52", "O": "atom 142", "is": "a hydroxyl's O", "neighbours_(and_how_many_O_each_metal_has)": "Zn at 2.11 Å (4 O), In at 2.26 Å (6 O), In at 2.28 Å (5 O); H at 0.977 Å", "from_the_defect_Å": 0.98, "in_the_perfect_film": "Zn at 1.94 Å (4 O), In at 2.07 Å (6 O), In at 2.14 Å (5 O)", "moved_from_there_Å": 0.19, "initial-state_shift_in_r²SCAN_eV": 1.14, "of_which_the_change_from_the_perfect_film_eV": 1.44, "absorption_in_the_perfect_film": {"cross-section_in_Mb_at_every_0.5_eV_from_528_eV": {"r²SCAN, whole hole": "0.00 0.00 0.00 0.01 0.03 0.09 0.24 0.43 0.61 0.87 1.03 0.99 0.82 0.65 0.59 0.64 0.64 0.57 0.52 0.52 0.50 0.44 0.41 0.46 0.51 0.54 0.52 0.51 0.51 0.46 0.43 0.43 0.41 0.40 0.39 0.38 0.36 0.36 0.38 0.36 0.34", "r²SCAN, half a hole": "0.00 0.00 0.01 0.02 0.07 0.15 0.26 0.37 0.54 0.83 1.13 1.20 0.97 0.71 0.72 0.84 0.80 0.73 0.72 0.65 0.55 0.48 0.51 0.58 0.62 0.61 0.61 0.64 0.61 0.56 0.54 0.53 0.50 0.47 0.45 0.41 0.40 0.41 0.41 0.39 0.38", "LAK, whole hole": "0.00 0.00 0.00 0.01 0.03 0.10 0.26 0.45 0.66 0.95 1.07 0.95 0.74 0.61 0.60 0.64 0.61 0.54 0.51 0.51 0.48 0.41 0.38 0.43 0.49 0.51 0.49 0.48 0.50 0.46 0.43 0.42 0.40 0.40 0.40 0.38 0.35 0.35 0.36 0.34 0.33"}, "peaks_in_eV_(and_Mb)": {"r²SCAN, whole hole": "533.1 (1.04), 535.7 (0.65), 540.5 (0.54)", "r²SCAN, half a hole": "533.3 (1.21), 535.6 (0.85), 541.5 (0.64)", "LAK, whole hole": "533.0 (1.07), 535.6 (0.64), 540.4 (0.51)"}, "edge_eV": {"r²SCAN, whole hole": 531.03, "r²SCAN, half a hole": 530.94, "LAK, whole hole": 530.99}, "mean_energy_eV": {"r²SCAN, whole hole": 538.31, "r²SCAN, half a hole": 538.38, "LAK, whole hole": 538.21}}, "absorption_with_the_defect": {"cross-section_in_Mb_at_every_0.5_eV_from_528_eV": {"r²SCAN, whole hole": "0.00 0.00 0.00 0.00 0.00 0.00 0.00 0.00 0.01 0.05 0.16 0.35 0.54 0.88 1.18 1.20 1.04 0.92 0.87 0.95 1.11 1.09 0.87 0.67 0.54 0.48 0.49 0.51 0.53 0.52 0.45 0.41 0.42 0.42 0.41 0.38 0.37 0.41 0.42 0.39 0.37", "r²SCAN, half a hole": "0.00 0.00 0.00 0.00 0.00 0.00 0.00 0.01 0.03 0.09 0.18 0.26 0.43 0.75 1.07 1.09 0.84 0.61 0.61 0.80 1.04 1.20 1.23 1.05 0.83 0.77 0.75 0.77 0.77 0.66 0.59 0.58 0.57 0.54 0.49 0.45 0.46 0.47 0.46 0.43 0.45", "LAK, whole hole": "0.00 0.00 0.00 0.00 0.00 0.00 0.00 0.00 0.01 0.05 0.16 0.35 0.57 0.95 1.26 1.21 1.02 0.89 0.85 0.90 1.04 1.05 0.86 0.65 0.51 0.45 0.45 0.47 0.50 0.51 0.46 0.41 0.41 0.42 0.41 0.37 0.38 0.42 0.43 0.39 0.36"}, "peaks_in_eV_(and_Mb)": {"r²SCAN, whole hole": "535.2 (1.23), 538.2 (1.14), 542.1 (0.53), 546.9 (0.42)", "r²SCAN, half a hole": "535.2 (1.13), 538.8 (1.25)", "LAK, whole hole": "535.1 (1.28), 538.2 (1.08), 542.3 (0.51), 546.8 (0.44)"}, "edge_eV": {"r²SCAN, whole hole": 533.25, "r²SCAN, half a hole": 533.42, "LAK, whole hole": 533.26}, "mean_energy_eV": {"r²SCAN, whole hole": 539.27, "r²SCAN, half a hole": 539.88, "LAK, whole hole": 539.24}}, "change_from_the_perfect_film_eV": {"edge": {"r²SCAN, whole hole": 2.22, "r²SCAN, half a hole": 2.49, "LAK, whole hole": 2.27}, "mean energy": {"r²SCAN, whole hole": 0.96, "r²SCAN, half a hole": 1.49, "LAK, whole hole": 1.02}}, "run_times": ["r²SCAN ground state, with core levels and field gradients, in VASP, 2 runs (168 to 169 atoms): 529 to 630 s each on 16 vCPUs (Intel Xeon).", "r²SCAN single point with a core hole, and its absorption at that density, in VASP, 2 runs (168 to 169 atoms): 2,802 to 2,983 s each on 16 vCPUs (AMD EPYC).", "r²SCAN single point with half a core hole, and its absorption at that density, in VASP, 2 runs (168 to 169 atoms): 2,015 to 2,214 s each on 16 vCPUs (AMD EPYC, Intel Xeon).", "LAK single point with a core hole, and its absorption at that density, in VASP, 2 runs (168 to 169 atoms): 1,955 to 2,516 s each on 16 vCPUs (Intel Xeon).", "LAK ground state, with core levels and field gradients, in VASP, 2 runs (168 to 169 atoms): 913 to 916 s each on 16 vCPUs (AMD EPYC, Intel Xeon)."]}